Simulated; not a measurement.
{"formula": "C10H10BrClN2OS", "space_group": "P-1", "property": "electric field gradients and quadrupole couplings", "method": {"name": "r²SCAN+rVV10", "program": "dft", "known_error": "In our tests on 74 crystals, 83 quadrupole couplings of various elements lay typically 10% from the measured ones, and within 25% four times in five, though small ones can be far off."}, "notes": ["The gradients are for atoms at rest. Vzz is the tensor's principal value of largest size. A coupling is the size of eQVzz/h, for the isotope's tabulated quadrupole moment Q (Stone, IAEA, INDC(NDS)-0833, 2021). A site's number counts its element's sites in the structure's order.", "Our tests had no ²H, and no ¹⁴N in a molecule. Where water or a CH₃, NH₃ or NH₄ group turns, a measured coupling is an average, and can be far smaller.", "The remaining notes are on the crystal's structure and ground state.", "In a crystal of molecules, the gap in r²SCAN+rVV10 was typically 35 to 45% narrower than by G₀W₀ in our tests."], "caution": "Some of these results are doubtful; see the notes after them.", "values": {"sites": {"C1": {"Vzz_1e21_V_per_m2": 3.68, "asymmetry": 0.74}, "C2": {"Vzz_1e21_V_per_m2": -0.92, "asymmetry": 0.94}, "C3": {"Vzz_1e21_V_per_m2": 4.86, "asymmetry": 0.32}, "C4": {"Vzz_1e21_V_per_m2": 2.27, "asymmetry": 0.33}, "C5": {"Vzz_1e21_V_per_m2": 2.73, "asymmetry": 0.21}, "C6": {"Vzz_1e21_V_per_m2": -2.02, "asymmetry": 0.85}, "C7": {"Vzz_1e21_V_per_m2": 2.79, "asymmetry": 0.25}, "C8": {"Vzz_1e21_V_per_m2": 2.61, "asymmetry": 0.38}, "C9": {"Vzz_1e21_V_per_m2": -3.03, "asymmetry": 0.17}, "C10": {"Vzz_1e21_V_per_m2": -3.4, "asymmetry": 0.69}, "H1": {"Vzz_1e21_V_per_m2": 2.72, "asymmetry": 0.05, "isotope": "2H", "quadrupole_coupling_size_MHz": 0.188, "highest_NQR_line_MHz": 0.143}, "H2": {"Vzz_1e21_V_per_m2": 2.88, "asymmetry": 0.1, "isotope": "2H", "quadrupole_coupling_size_MHz": 0.199, "highest_NQR_line_MHz": 0.154}, "H3": {"Vzz_1e21_V_per_m2": 2.83, "asymmetry": 0.07, "isotope": "2H", "quadrupole_coupling_size_MHz": 0.196, "highest_NQR_line_MHz": 0.15}, "H4": {"Vzz_1e21_V_per_m2": 2.67, "asymmetry": 0.25, "isotope": "2H", "quadrupole_coupling_size_MHz": 0.185, "highest_NQR_line_MHz": 0.15}, "H5": {"Vzz_1e21_V_per_m2": 2.95, "asymmetry": 0.21, "isotope": "2H", "quadrupole_coupling_size_MHz": 0.204, "highest_NQR_line_MHz": 0.163}, "H6": {"Vzz_1e21_V_per_m2": 2.7, "asymmetry": 0.06, "isotope": "2H", "quadrupole_coupling_size_MHz": 0.186, "highest_NQR_line_MHz": 0.142}, "H7": {"Vzz_1e21_V_per_m2": 2.67, "asymmetry": 0.02, "isotope": "2H", "quadrupole_coupling_size_MHz": 0.185, "highest_NQR_line_MHz": 0.14}, "H8": {"Vzz_1e21_V_per_m2": 2.74, "asymmetry": 0.06, "isotope": "2H", "quadrupole_coupling_size_MHz": 0.189, "highest_NQR_line_MHz": 0.145}, "H9": {"Vzz_1e21_V_per_m2": 2.8, "asymmetry": 0.08, "isotope": "2H", "quadrupole_coupling_size_MHz": 0.193, "highest_NQR_line_MHz": 0.149}, "H10": {"Vzz_1e21_V_per_m2": 2.84, "asymmetry": 0.06, "isotope": "2H", "quadrupole_coupling_size_MHz": 0.196, "highest_NQR_line_MHz": 0.15}, "O": {"Vzz_1e21_V_per_m2": -14.4, "asymmetry": 0.17, "isotope": "17O", "quadrupole_coupling_size_MHz": 8.92, "highest_NQR_line_MHz": 2.66}, "N1": {"Vzz_1e21_V_per_m2": -6.33, "asymmetry": 0.5, "isotope": "14N", "quadrupole_coupling_size_MHz": 3.13, "highest_NQR_line_MHz": 2.74}, "N2": {"Vzz_1e21_V_per_m2": -5.35, "asymmetry": 0.77, "isotope": "14N", "quadrupole_coupling_size_MHz": 2.65, "highest_NQR_line_MHz": 2.49}, "S": {"Vzz_1e21_V_per_m2": 20.3, "asymmetry": 0.8, "isotope": "33S", "quadrupole_coupling_size_MHz": 34.1, "highest_NQR_line_MHz": 18.8}, "Br": {"Vzz_1e21_V_per_m2": 73.8, "asymmetry": 0.07, "isotope": "79Br", "quadrupole_coupling_size_MHz": 551, "highest_NQR_line_MHz": 276}, "Cl": {"Vzz_1e21_V_per_m2": 33.8, "asymmetry": 0.0, "Vzz_axis": "towards a neighbouring C", "isotope": "35Cl", "quadrupole_coupling_size_MHz": 66.7, "highest_NQR_line_MHz": 33.4}}}, "structure": {"cell": {"a": 5.307, "b": 8.123, "c": 13.541, "alpha": 92.9, "beta": 95.34, "gamma": 92.01}, "sites": [["C", "2i", -0.0093, 0.3696, 0.3394], ["C", "2i", 0.1303, 0.7403, 0.5906], ["C", "2i", 0.1779, 0.9138, 0.6356], ["C", "2i", 0.263, 0.6331, 0.0658], ["C", "2i", 0.2767, 0.1922, 0.9158], ["C", "2i", 0.3572, 0.567, 0.3314], ["C", "2i", 0.352, 0.6963, 0.9821], ["C", "2i", 0.3663, 0.2572, 0.832], ["C", "2i", 0.4021, 0.6539, 0.1588], ["C", "2i", 0.4157, 0.2176, 0.0075], ["H", "2i", 0.0227, 0.7404, 0.5179], ["H", "2i", 0.082, 0.5657, 0.0602], ["H", "2i", 0.0977, 0.1225, 0.909], ["H", "2i", 0.1289, 0.5047, 0.2117], ["H", "2i", 0.2701, 0.4409, 0.4509], ["H", "2i", 0.2731, 0.9151, 0.7104], ["H", "2i", 0.3151, 0.6905, 0.5787], ["H", "2i", 0.2859, 0.9891, 0.5891], ["H", "2i", 0.245, 0.6783, 0.9101], ["H", "2i", 0.2559, 0.239, 0.761], ["O", "2i", 0.1, 0.6228, 0.7468], ["N", "2i", 0.2047, 0.4588, 0.3788], ["N", "2i", 0.2906, 0.5756, 0.2346], ["S", "2i", 0.403, 0.3291, 0.6005], ["Br", "2i", 0.2862, 0.1372, 0.1229], ["Cl", "2i", 0.1186, 0.9854, 0.3544]], "relaxed_in": "r²SCAN+rVV10", "starting_structure": "a measured one from the Crystallography Open Database"}, "ground_state": {"method": "r²SCAN+rVV10", "program": "dft", "energy_above_hull_meV_per_atom": 272, "magnetic_order": "none"}, "notes_on_the_results": {"notes": ["By Löwdin's projections, Cl's p orbital along the axis of Vzz holds 1.31 electrons, and the two across it 1.96 each on average. These counts move charge from anions to cations, so they compare only between sites with like neighbours, and to about 0.03 electron. In our tests such counts followed large changes of a gradient, but not always those of about 10%.", "Where the asymmetry is near 1, Vzz's sign and axis say little.", "The remaining notes are on the crystal's structure and ground state.", "Its volume ends 6% smaller than in the measured structure from which it began. The calculation leaves out thermal and zero-point expansion."]}, "run_times": {"this_property": ["r²SCAN+rVV10 single point with electric field gradients (52 atoms, 80 k-points): 26 s on 16 vCPUs (AMD EPYC).", "r²SCAN+rVV10 single point (52 atoms, 80 k-points): 30 s on 16 vCPUs (AMD EPYC).", "Together these used 15 vCPU-minutes."]}}